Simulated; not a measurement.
{"formula": "Ba8Pt3Ag2", "space_group": "C2/m", "property": "electric field gradients and quadrupole couplings", "method": {"name": "r²SCAN", "program": "dft", "known_error": "These runs use's own PAW data, which differ from the ground state's."}, "notes": ["The gradients are for atoms at rest. Vzz is the tensor's principal value of largest size. A coupling is the size of eQVzz/h, for the isotope's tabulated quadrupole moment Q (Stone, IAEA, INDC(NDS)-0833, 2021). A site's number counts its element's sites in the structure's order.", "Spin–orbit coupling is left out, which can move the gradients at and beside Pt. In our tests it moved some heavy elements' by next to nothing, and Bi's in Bi₂Se₃ by over half."], "caution": "Some of these results are doubtful; see the notes after them.", "values": {"sites": {"Ba1": {"Vzz_1e21_V_per_m2": -2.4, "asymmetry": 0.67, "isotope": "137Ba", "quadrupole_coupling_size_MHz": 13.7, "highest_NQR_line_MHz": 7.35}, "Ba2": {"Vzz_1e21_V_per_m2": 6.28, "asymmetry": 0.7, "isotope": "137Ba", "quadrupole_coupling_size_MHz": 35.9, "highest_NQR_line_MHz": 19.3}, "Ba3": {"Vzz_1e21_V_per_m2": 5.0, "asymmetry": 0.4, "isotope": "137Ba", "quadrupole_coupling_size_MHz": 28.5, "highest_NQR_line_MHz": 14.6}, "Pt1": {"Vzz_1e21_V_per_m2": 6.63, "asymmetry": 0.61, "Vzz_axis": "at 44° to its shortest bond (to Ba)"}, "Pt2": {"Vzz_1e21_V_per_m2": -3.67, "asymmetry": 0.76, "Vzz_axis": "at 49° to its shortest bond (to Ba)"}, "Ag": {"Vzz_1e21_V_per_m2": 1.83, "asymmetry": 0.78}}}, "structure": {"cell": {"a": 15.328, "b": 9.285, "c": 7.952, "beta": 90.19}, "sites": [["Ba", "4i", 0.1099, 0, 0.3305], ["Ba", "4i", 0.3856, 0, 0.6478], ["Ba", "8j", 0.1155, 0.239, 0.829], ["Pt", "2a", 0, 0, 0], ["Pt", "4h", 0, 0.2529, 0.5], ["Ag", "4i", 0.2567, 0, 0.0001]], "relaxed_in": "r²SCAN", "starting_structure": "a calculated one from the Alexandria database"}, "ground_state": {"method": "r²SCAN", "program": "dft", "energy_above_hull_meV_per_atom": 44, "magnetic_order": "none"}, "notes_on_the_results": {"notes": ["At Pt2, a coarser mesh of k-points changes the gradient by 7%.", "By Löwdin's projections in the DFT code, Pt1's d orbitals hold 9.21 electrons, and dxy + dx²−y² − (dxz + dyz)/2 − dz² is +0.01, with z along the axis of Vzz; Pt2's d orbitals hold 9.22 electrons, and dxy + dx²−y² − (dxz + dyz)/2 − dz² is −0.01, with z along the axis of Vzz. These counts move charge from anions to cations, so they compare only between sites with like neighbours, and to about 0.03 electron. A positive imbalance makes Vzz more positive, but uneven p orbitals, which aren't counted, often outweigh it.", "The gradient at Pt1 and Pt2 is what is left of large parts that cancel.", "At Ba1, Ba2, Ba3 and Ag, a coarser mesh of k-points may change the gradient by up to a quarter, or by 0.04 × 10²¹ V/m² where it is small.", "We haven't compared a gradient at Pt1 and Pt2 with measurement, so the known error doesn't cover it."]}, "run_times": {"this_property": ["r²SCAN single point with electric field gradients (13 atoms, 360 k-points): 2.0 min on 16 vCPUs (Intel Xeon).", "r²SCAN single point with electric field gradients on a coarser k-mesh as a check (13 atoms, 160 k-points): 2.2 min on 4 vCPUs (Intel Xeon).", "r²SCAN single point (13 atoms, 160 k-points): 25 s on 16 vCPUs (AMD EPYC).", "Together these used 47 vCPU-minutes."]}}